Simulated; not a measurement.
{"material": "amorphous Si₀.₆Zr₀.₄O₁.₂₂N₀.₅₂ on 4H-SiC", "family": "amorphous insulators on GaN and silicon carbide", "design": {"channel": "4H-SiC", "host": "Si", "guest": "Zr", "share": 0.4, "nitrogen": 0.3}, "what": "one cell of amorphous Si₀.₆Zr₀.₄O₁.₂₂N₀.₅₂", "formula": "Zr17N22O51Si25", "method": "Quenched from the melt with the learned potential PET-MAD, which also gave the vibrations, and relaxed with its cell in r²SCAN (our DFT code). The gap with vibrations is from one snapshot, so its difference from the gap at rest is noisy. A gap is at Γ. It passes over one filled level for every 20 anions, and up to as many empty ones that are spread over fewer than ten atoms. The optical permittivity is from r²SCAN in VASP.", "check_against_measurements": {"summary": "Barriers for holes were compared with 18 photoemission values from three groups, mostly of simple oxides on GaN. A change of insulator within one group's values was 0.63 eV off, against 1.03 eV for predicting no change, but among the metal oxides alone it was hardly better than predicting no change. Barriers for electrons failed the same check (1.6 eV off, no better than no change), and oxynitrides, the interface's own dipole and the other properties are unchecked.", "properties": {"barrier for holes": {"bar": "missed, with an error in a change of 0.63 eV, where 0.5 was allowed and predicting no change gives 1.03", "least_change_taken_as_resolved": "0.65 eV"}}, "failed": {"barrier for electrons": "an error in a change of 1.63 eV, against a bar of 0.50 and 1.60 for predicting no change"}}, "caveats": ["The hybrid's gaps of these glasses can miss those of real films by about 2 eV either way. Silica's is 9.9 eV against a measured 8.9 (Afanas'ev and Stesmans, 2000), and MgO's barriers on GaN are 2.3 eV for holes and 0.1 for electrons, against a measured 1.2 and 2.8 (Supardan and colleagues, 2019)."], "caution": "Some of these results are doubtful; see the notes after them.", "quench_ps": 13.8, "partly_crystallised": false, "density_g_cm3": 3.689, "optical_permittivity_zz": 3.771, "gap_ev": {"r2scan": 3.813, "hse06": 4.755, "dielectric_dependent_pbe0": 5.652, "dielectric_dependent_pbe0_with_vibrations": 5.552}, "cations": {"Si": {"anions_around": 4.0, "median_bond_angstrom": 1.671}, "Zr": {"anions_around": 6.118, "median_bond_angstrom": 2.161}}, "largest_force_left_ev_angstrom": 0.037, "structure_from_learned_potential": {"lattice_angstrom": [[11.52, 0.0, 0.0], [0.0, 11.52, 0.0], [0.0, 0.0, 11.52]], "sites_fractional": [["N", 0.6014, 0.3558, 0.9448], ["Zr", 0.0325, 0.9057, 0.5752], ["Zr", 0.054, 0.1283, 0.3383], ["O", 0.0677, 0.6551, 0.1913], ["O", 0.8354, 0.5869, 0.611], ["N", 0.0469, 0.9879, 0.9914], ["O", 0.4154, 0.9987, 0.769], ["Si", 0.7284, 0.8249, 0.9489], ["O", 0.6684, 0.3598, 0.6351], ["N", 0.2433, 0.1121, 0.3615], ["N", 0.6167, 0.9694, 0.6541], ["O", 0.2815, 0.1947, 0.8103], ["O", 0.3889, 0.3171, 0.2692], ["O", 0.1065, 0.2912, 0.4005], ["N", 0.2602, 0.5941, 0.0631], ["Zr", 0.7578, 0.4838, 0.7292], ["O", 0.979, 0.3476, 0.2042], ["O", 0.6777, 0.8103, 0.4928], ["O", 0.6869, 0.556, 0.1708], ["Zr", 0.3518, 0.4388, 0.1253], ["Si", 0.863, 0.2518, 0.2257], ["Si", 0.7302, 0.4524, 0.2624], ["Zr", 0.4338, 0.2618, 0.8607], ["O", 0.5208, 0.1907, 0.6942], ["Si", 0.2092, 0.1646, 0.6938], ["O", 0.248, 0.5853, 0.6158], ["Si", 0.5416, 0.4779, 0.89], ["Si", 0.9586, 0.6536, 0.5845], ["Si", 0.3567, 0.6369, 0.959], ["O", 0.0019, 0.033, 0.4649], ["N", 0.4714, 0.8551, 0.1728], ["O", 0.6571, 0.8031, 0.8347], ["O", 0.6366, 0.4395, 0.3627], ["O", 0.7414, 0.1785, 0.0053], ["N", 0.4733, 0.552, 0.0027], ["Si", 0.922, 0.6503, 0.9453], ["O", 0.1201, 0.0769, 0.167], ["O", 0.2723, 0.4577, 0.4309], ["O", 0.0369, 0.442, 0.9857], ["Zr", 0.0364, 0.8658, 0.8536], ["N", 0.4658, 0.0579, 0.3163], ["Si", 0.2008, 0.568, 0.4841], ["N", 0.3119, 0.6375, 0.8228], ["O", 0.2715, 0.2347, 0.59], ["Si", 0.6476, 0.0742, 0.0004], ["N", 0.2088, 0.8276, 0.0992], ["N", 0.6582, 0.9357, 0.3133], ["O", 0.9603, 0.945, 0.7218], ["Zr", 0.3947, 0.155, 0.1651], ["Si", 0.6885, 0.7958, 0.3498], ["Si", 0.5777, 0.2682, 0.5811], ["Si", 0.2116, 0.8049, 0.403], ["N", 0.6085, 0.562, 0.7802], ["O", 0.8527, 0.4996, 0.322], ["O", 0.0997, 0.4416, 0.7335], ["Zr", 0.3133, 0.8943, 0.6835], ["O", 0.4317, 0.5485, 0.2415], ["Si", 0.5409, 0.054, 0.7436], ["Zr", 0.4216, 0.5729, 0.6942], ["O", 0.9125, 0.3334, 0.7951], ["O", 0.4872, 0.5786, 0.5315], ["O", 0.2466, 0.6701, 0.396], ["O", 0.8766, 0.6203, 0.0748], ["N", 0.0656, 0.6882, 0.9468], ["O", 0.4694, 0.3255, 0.505], ["Si", 0.1716, 0.9717, 0.0764], ["Si", 0.0165, 0.3369, 0.6961], ["O", 0.076, 0.2124, 0.6991], ["O", 0.725, 0.9566, 0.9924], ["O", 0.4087, 0.7687, 0.9919], ["O", 0.407, 0.9848, 0.5175], ["O", 0.9271, 0.7683, 0.5023], ["Zr", 0.6212, 0.7938, 0.6649], ["O", 0.1935, 0.0293, 0.6556], ["Si", 0.0018, 0.1042, 0.0749], ["O", 0.4531, 0.7676, 0.6685], ["Zr", 0.4755, 0.4774, 0.4011], ["N", 0.9122, 0.1195, 0.1907], ["O", 0.8224, 0.387, 0.9809], ["Zr", 0.9671, 0.3966, 0.4182], ["O", 0.9403, 0.3635, 0.5822], ["O", 0.8772, 0.2514, 0.3674], ["O", 0.8642, 0.786, 0.9258], ["Zr", 0.9757, 0.6922, 0.3304], ["N", 0.3148, 0.0148, 0.0653], ["Zr", 0.5153, 0.6795, 0.1529], ["O", 0.6847, 0.7434, 0.0623], ["N", 0.8108, 0.7424, 0.2735], ["Si", 0.7728, 0.6693, 0.1518], ["N", 0.0355, 0.7139, 0.6931], ["Si", 0.9444, 0.3444, 0.9317], ["O", 0.5896, 0.7042, 0.3088], ["O", 0.3932, 0.2808, 0.0374], ["O", 0.1954, 0.3603, 0.143], ["O", 0.3053, 0.8846, 0.3415], ["O", 0.199, 0.8542, 0.8058], ["Si", 0.3564, 0.8709, 0.0818], ["Si", 0.0687, 0.3506, 0.0934], ["Zr", 0.1422, 0.6036, 0.7812], ["Si", 0.3464, 0.0116, 0.3891], ["O", 0.2015, 0.8386, 0.541], ["Si", 0.712, 0.3155, 0.0293], ["N", 0.4294, 0.4207, 0.8004], ["N", 0.741, 0.3265, 0.1809], ["Zr", 0.5883, 0.0068, 0.4711], ["O", 0.6341, 0.168, 0.4998], ["O", 0.0831, 0.8291, 0.3528], ["O", 0.5774, 0.0946, 0.877], ["Zr", 0.2882, 0.2744, 0.4283], ["Si", 0.1475, 0.6893, 0.0787], ["O", 0.8744, 0.5676, 0.8457], ["N", 0.5566, 0.0767, 0.1146], ["Si", 0.5481, 0.9725, 0.223], ["N", 0.0456, 0.5717, 0.4758], ["N", 0.0169, 0.236, 0.0058]]}, "structure_after_r2scan": {"lattice_angstrom": [[11.77, 0.061, -0.247], [0.061, 11.31, 0.205], [-0.247, 0.205, 11.428]], "sites_fractional": [["N", 0.5948, 0.3627, 0.9433], ["Zr", 0.0437, 0.8889, 0.6075], ["Zr", 0.0599, 0.0982, 0.3483], ["O", 0.0827, 0.6643, 0.1817], ["O", 0.836, 0.5751, 0.5981], ["N", 0.0572, 0.0069, 0.9907], ["O", 0.4216, 0.9731, 0.7738], ["Si", 0.7277, 0.8243, 0.9593], ["O", 0.6607, 0.3576, 0.6394], ["N", 0.2463, 0.0968, 0.3795], ["N", 0.621, 0.9614, 0.6643], ["O", 0.303, 0.1822, 0.8177], ["O", 0.3753, 0.3185, 0.2672], ["O", 0.1036, 0.2706, 0.388], ["N", 0.2586, 0.6047, 0.0238], ["Zr", 0.7565, 0.4853, 0.7267], ["O", 0.9693, 0.3573, 0.2098], ["O", 0.6877, 0.7907, 0.5047], ["O", 0.6879, 0.5457, 0.172], ["Zr", 0.3402, 0.4491, 0.1078], ["Si", 0.8668, 0.2426, 0.2272], ["Si", 0.716, 0.4309, 0.265], ["Zr", 0.4427, 0.2689, 0.859], ["O", 0.5169, 0.1835, 0.696], ["Si", 0.2152, 0.1599, 0.7084], ["O", 0.2389, 0.5788, 0.6065], ["Si", 0.5407, 0.4914, 0.8793], ["Si", 0.9543, 0.6423, 0.5639], ["Si", 0.3636, 0.6598, 0.9369], ["O", 0.0103, 0.0185, 0.4865], ["N", 0.4783, 0.8569, 0.1737], ["O", 0.65, 0.8007, 0.8487], ["O", 0.6072, 0.4115, 0.3403], ["O", 0.7381, 0.1776, 0.9969], ["N", 0.4754, 0.5687, 0.9874], ["Si", 0.9197, 0.646, 0.9543], ["O", 0.134, 0.0896, 0.1668], ["O", 0.2574, 0.4557, 0.4181], ["O", 0.0094, 0.4674, 0.9935], ["Zr", 0.021, 0.8779, 0.8733], ["N", 0.4693, 0.0558, 0.3193], ["Si", 0.1871, 0.563, 0.4742], ["N", 0.3201, 0.6823, 0.7952], ["O", 0.2512, 0.2463, 0.6], ["Si", 0.646, 0.0736, 0.0065], ["N", 0.2173, 0.8367, 0.0876], ["N", 0.6632, 0.9297, 0.3246], ["O", 0.9428, 0.9366, 0.7309], ["Zr", 0.4053, 0.1626, 0.1669], ["Si", 0.6995, 0.7859, 0.36], ["Si", 0.5718, 0.2641, 0.5836], ["Si", 0.2125, 0.8188, 0.4], ["N", 0.6096, 0.5717, 0.7649], ["O", 0.8248, 0.465, 0.3464], ["O", 0.1128, 0.4477, 0.7635], ["Zr", 0.3158, 0.871, 0.6933], ["O", 0.4199, 0.5568, 0.2254], ["Si", 0.5383, 0.0416, 0.7485], ["Zr", 0.4131, 0.5789, 0.6709], ["O", 0.9199, 0.3477, 0.7903], ["O", 0.4661, 0.5693, 0.5091], ["O", 0.2121, 0.6773, 0.3862], ["O", 0.8779, 0.616, 0.0868], ["N", 0.0562, 0.6966, 0.9448], ["O", 0.4584, 0.3158, 0.5064], ["Si", 0.1818, 0.9864, 0.0766], ["Si", 0.0383, 0.34, 0.7149], ["O", 0.0903, 0.21, 0.7435], ["O", 0.7235, 0.9553, 0.0059], ["O", 0.4111, 0.7869, 0.986], ["O", 0.421, 0.9802, 0.5266], ["O", 0.9427, 0.7712, 0.4866], ["Zr", 0.6264, 0.7775, 0.6746], ["O", 0.2046, 0.0246, 0.6694], ["Si", 0.0135, 0.1182, 0.0772], ["O", 0.4624, 0.7616, 0.6466], ["Zr", 0.456, 0.4617, 0.3838], ["N", 0.9244, 0.1151, 0.1876], ["O", 0.8087, 0.3878, 0.9612], ["Zr", 0.966, 0.3809, 0.4162], ["O", 0.9848, 0.3551, 0.5845], ["O", 0.8829, 0.2292, 0.3694], ["O", 0.8616, 0.7906, 0.9399], ["Zr", 0.9976, 0.7153, 0.3211], ["N", 0.3216, 0.0271, 0.0691], ["Zr", 0.5236, 0.6822, 0.1498], ["O", 0.6886, 0.7397, 0.0727], ["N", 0.8196, 0.731, 0.2845], ["Si", 0.7758, 0.6581, 0.164], ["N", 0.029, 0.6961, 0.6763], ["Si", 0.9365, 0.359, 0.9306], ["O", 0.6036, 0.6969, 0.3062], ["O", 0.3891, 0.2935, 0.0334], ["O", 0.1827, 0.3943, 0.1429], ["O", 0.3239, 0.8741, 0.3484], ["O", 0.1573, 0.8431, 0.7792], ["Si", 0.3631, 0.8809, 0.0809], ["Si", 0.0556, 0.3733, 0.102], ["Zr", 0.1462, 0.6219, 0.7834], ["Si", 0.3587, 0.0047, 0.3969], ["O", 0.209, 0.8392, 0.54], ["Si", 0.709, 0.3148, 0.024], ["N", 0.4272, 0.4334, 0.7923], ["N", 0.7433, 0.3147, 0.1754], ["Zr", 0.5965, 0.0016, 0.4825], ["O", 0.6321, 0.1679, 0.5045], ["O", 0.0949, 0.8669, 0.3313], ["O", 0.5689, 0.0876, 0.8834], ["Zr", 0.2746, 0.2654, 0.4337], ["Si", 0.1533, 0.698, 0.0663], ["O", 0.8592, 0.5816, 0.8466], ["N", 0.5627, 0.0834, 0.122], ["Si", 0.5539, 0.9725, 0.2312], ["N", 0.0363, 0.5651, 0.4575], ["N", 0.0167, 0.2568, 0.0117]]}, "notes_on_the_results": {"known_limit": "Against 12 measured cases on GaN and SiC, ten of this method's conduction edges were within about 0.8 eV, as often high as low. MgO's was about 3 eV too low, and that of an oxide of Al and Ti 1.5 eV too high. So a change in the barrier for electrons between insulators was no better than predicting none. "}, "run_times": ["r²SCAN and HSE06 on the channel's crystal in our DFT code (8 atoms): 8 s on 16 vCPUs (Intel Xeon).", "melt, quench and vibrations of the glass with PET-MAD, 6 runs (115 atoms): 2,678 to 3,221 s each on 4 vCPUs (AMD EPYC).", "r²SCAN relaxation of the glass in our DFT code, 6 runs (115 atoms): 115 to 345 s each on 16 vCPUs (AMD EPYC).", "levels of the glass in our DFT code, once with HSE06 and twice with dielectric-dependent PBE0, 6 runs (115 atoms): 220 to 554 s each on 16 vCPUs (AMD EPYC, Intel Xeon).", "melt and quench of the insulator on the channel with PET-MAD, 10 runs (288 atoms): 676 to 1,697 s each on 16 vCPUs (AMD EPYC, Intel Xeon).", "r²SCAN relaxation of the stack in our DFT code, 10 runs (384 atoms): 185 to 578 s each on 16 vCPUs (AMD EPYC, Intel Xeon)."]}